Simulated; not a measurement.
{"formula": "Cu2Se", "space_group": "C2/m", "property": "Bader charges", "method": {"name": "r²SCAN+rVV10, with Bader's analysis of the density", "program": "our DFT code", "known_error": "In our tests on over 100 crystals, our DFT code's and VASP's mean charges of an element differed by 0.01 e in the median, and by about 0.3 e at most, in perchlorates, where our DFT code's match a calculation with all the electrons."}, "notes": ["Sites are numbered by element in the order of the structure's list, and are given only where an element's atoms differ by 0.05 e or more.", "A Bader charge is not an oxidation state: in a salt it's usually smaller, and in an alloy it also counts how the atoms share the space.", "Our own script averages the atoms' charges, and gives any maximum of the density on a bond between two like atoms of a non-metal or metalloid to those atoms.", "Electrons between the atoms, as in an electride, count as an atom's unless the density has a maximum there."], "structure": {"cell": {"a": 7.567, "b": 3.801, "c": 7.023, "beta": 104.84}, "sites": [["Cu", "4i", 0.0848, 0, 0.1933], ["Cu", "4i", 0.3619, 0, 0.0635], ["Se", "4i", 0.1981, 0, 0.709]], "relaxed_in": "r²SCAN+rVV10", "starting_structure": "a calculated one from the Alexandria database"}, "values": {"mean_charges_e": {"Cu": 0.28, "Se": -0.55}, "charges_of_unlike_sites_e": {"Cu1": 0.31, "Cu2": 0.24}, "mean_basin_volumes_Å3": {"Cu": 11.9, "Se": 25.0}}, "ground_state": {"method": "r²SCAN+rVV10", "program": "our DFT code", "energy_above_hull_meV_per_atom": 52, "magnetic_order": "none"}, "run_times": {"this_property": ["Our DFT code, r²SCAN+rVV10 single point with Bader charges (6 atoms, 1,029 k-points): 13 s on 16 vCPUs (AMD EPYC)."]}}